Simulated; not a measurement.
{"material": "amorphous SiO₂/largely crystalline HfO₂ with an oxide layer of 75% Zr and 25% Gd", "family": "dipole layers between amorphous silica and largely crystalline hafnia", "design": {"dopant": "Gd", "codopant": "Zr", "share": 75}, "added_cations_1e14_per_cm2": {"Gd": 1.81, "Zr": 5.44}, "method": "Learned potentials made this structure. NEP89 quenched the two films, and PET-MAD relaxed them, and then, with every mass set to 25 u, melted the middle of the stack at 5000 K, held it at 3200 K for 4.5 ps, cooled it to 1400 K in 9 ps and then to 100 K, and relaxed it. r²SCAN in VASP at 420 eV (PAW, Γ point, dipole correction) then relaxed it for up to 12 steps, towards 0.12 eV/Å. Atoms tagged 0 stayed where the potentials put them, and those tagged 2 moved as one body. A threshold shift is the vacuum step of a blank, which is the same stack with a layer of HfO₂, less this stack's. The learned potential is poor for open 4f shells, so it melted Y in place of Gd, and only the DFT relaxation tells the two apart. There Gd is trivalent, with its 4f electrons held in the core, so their levels are left out of the gap. Our DFT code has no PAW file of Eu, Gd or Yb with 4f in the core, so VASP calculated these cells. The undoped ones are our DFT code's.", "check_against_measurements": {"summary": "This method missed its check against measured shifts twice. At first, against the stack with no layer, only three of La, Al, Y, Mg and Sc had the right sign, where four were asked. The blank was brought in after that, and Ti, Ta, Sr and three lanthanides were tried, the last with Y standing in for them in the melt. Differences between layers were then 0.32 V off (root mean square), where 0.25 was allowed and predicting no change gives 0.44. Against the blank, ten of the 11 shifts were too negative, and two of the three measured as positive weren't reproduced. The most negative shift was about twice the largest reported for it, and for the four new elements with negative measured shifts, differences were no better than predicting none. So the check supports a large change's direction, and not its size. Most measured doses are unknown, and two values are inferred from abstracts. The other elements, and the gap, thickness and energy, are unchecked.", "properties": {"threshold shift": {"bar": "missed, with differences between layers 0.32 V off, where 0.25 was allowed and predicting no change gives 0.44, and two of three measured positive shifts not reproduced", "least_change_taken_as_resolved": "0.75 V"}}}, "limits": "There is no silicon channel, gate metal or fixed charge, and the layer was put at the interface by hand. The potentials have no explicit long-range electrostatics. PET-MAD's energies favour large dipoles more than r²SCAN's do, so it probably exaggerates differences between layers. The slab's free faces can set its gap. The melt's height is fixed by an assumed volume for each oxide, which the added thickness mostly repeats.", "zero_of_the_shifts": "The blank only adds HfO₂ to HfO₂, which should shift nothing, yet its vacuum step lies 0.26 ± 0.05 V from that of the stack with no layer, for an unknown cause. So the zero of these shifts is unsure by about that much, and those from the blank were mostly more negative than the measured ones. This layer's mean shift is negative from the blank and positive from the stack with no layer, so the calculation doesn't show which way it moves a threshold.", "cells": 128, "threshold_shift_V": {"mean": -0.094, "standard_error": 0.072}, "added_thickness_angstrom": {"mean": 2.648, "standard_error": 0.023}, "slab_gap_r2SCAN_plus_HSE06_opening_eV": {"mean": 5.015, "standard_error": 0.046}, "energy_per_cation_from_crystalline_oxide_eV": {"mean": 0.219, "standard_error": 0.032}, "single_cells_shifts_V": [0.22, -0.68, 0.22, -2.49, 0.37, 1.1, 0.34, -0.08, 0.18, 0.45, -0.34, -0.26, -0.42, 0.39, -0.57, 0.79, -2.25, -0.51, 0.56, -0.53, -0.86, 0.58, -0.15, 0.12, -0.45, -0.72, -0.78, 0.23, 0.33, 0.24, 0.74, -1.14, -1.22, 0.5, 0.24, -0.66, -0.42, 0.54, 0.22, -0.04, -0.3, -0.45, 1.05, 1.15, -1.32, 0.52, 1.24, -0.35, 0.52, -0.53, 0.38, -0.35, -1.19, 0.69, -1.54, 0.28, -1.06, -0.23, 0.75, -0.61, 0.16, -0.17, -0.36, -0.59, -0.18, -0.2, 0.44, 0.77, 1.35, 1.41, 1.18, 1.17, 1.29, -1.44, -1.36, -0.68, 0.08, -0.71, -1.6, -0.29, 0.21, 0.89, -0.02, -0.72, -0.45, 0.64, 0.08, -2.21, -0.48, -0.1, 1.16, 0.09, 1.48, -0.64, 0.76, 0.04, -1.14, 1.82, -1.17, -0.29, -1.06, 0.65, 0.37, -0.35, 0.75, 0.18, -0.42, -0.09, -0.67, -1.37, 0.1, 0.19, -0.7, -1.25, -0.2, 0.52, -0.89, 0.56, 0.04, 0.97, -0.19, -0.12, 0.81, -1.14, -1.32, -0.28, 0.36, -0.1], "report": "Means over 128 cells, each ± its standard error. Learned potentials melted, quenched and relaxed them, and r²SCAN relaxed their middles further.\nThreshold shift from the blank: −0.09 ± 0.07 V. Single cells scatter by 0.81 V, with quartiles of −0.59, −0.10 and +0.46 V.\nThat is a dipole of −0.03 ± 0.03 D for each added cation, counted positive where the hafnia's side is positive.\nFrom the stack with no layer, the shift would be +0.17 ± 0.08 V. The check against measurements didn't settle which zero is better. The two zeros give opposite signs here.\nFormal ionic charges on the same atoms, with no electronic screening, would give +0.08 ± 0.31 V from the blank.\nMeasured with Gd alone, in other stacks: about −0.35 V from a cap of unknown dose, though +0.11 V without the gate's silicon overlayer (Caraveo-Frescas et al., Applied Physics Letters, 2012).\nNo measured shift was compared for Zr.\nGd: effective coordination number 5.3, with Gd–O bonds of 2.29 Å. Of its oxygens, 41% also bind Si and 51% Hf. Its depths have a standard deviation of 1.8 Å.\nZr: effective coordination number 5.1, with Zr–O bonds of 2.07 Å. Of its oxygens, 37% also bind Si and 56% Hf. Its depths have a standard deviation of 1.8 Å.\nAgainst the stack with no layer, Si–O–Si bridges change by −2.3 ± 0.2 a cell, and oxygens on just one Si by +4.7 ± 0.4. Against the blank, whose HfO₂ itself opens about two bridges, they change by −0.3 ± 0.2 and +0.6 ± 0.4.\nThickness added to the stack with no layer: +2.65 ± 0.02 Å. The melt was held 2.69 Å taller, by an assumed 37.1 Å³ for each added cation with its oxygen, so this thickness mostly repeats an input.\nGap of the whole slab: 5.02 ± 0.05 eV, against 5.09 in the blank. It is r²SCAN's mean of 3.95 eV, plus the 1.07 eV that HSE06 adds in 4 of the cells.\nIn r²SCAN the highest filled state lies 94% on O, with 27% in the two unmelted outer layers. In r²SCAN the lowest empty state lies 53% on Hf, 28% on Zr, 16% on O, with 48% in the two unmelted outer layers. A state's shares are of its weight inside VASP's PAW spheres, and another division would give other shares.\nEnergy to take in a cation from Gd₂O₃ (space group 206, relaxed in r²SCAN in VASP) and ZrO₂ (space group 14, relaxed in r²SCAN in VASP): +0.22 ± 0.03 eV. It includes what the fast quench leaves in the glass.\nThe learned potential is poor for open 4f shells, so it melted Y in place of Gd, and only the DFT relaxation tells the two apart. The undoped ones are our DFT code's.\nr²SCAN's root mean square force on the melted atoms was 0.24 eV/Å before it relaxed them. The largest force left in a cell has a median of 0.13 eV/Å, and is at most 1.59.", "run_times": ["melt and quench of 2 cells with the learned potential PET-MAD, 64 runs (167 atoms): 2,199 to 8,080 s each on 4 vCPUs (AMD EPYC, Intel Xeon).", "r²SCAN relaxation in VASP, 128 runs (167 atoms): 835 to 5,429 s each on 16 vCPUs (AMD EPYC, Intel Xeon).", "HSE06 single point in VASP, 4 runs (167 atoms): 1,705 to 3,071 s each on 16 vCPUs (AMD EPYC, Intel Xeon)."]}